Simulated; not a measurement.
{"formula": "Ac2OsO6", "space_group": "P2_1/c", "property": "a calculation that gave no result", "of": {"calculation": "magnetocrystalline anisotropy", "settings": {"functional": "r2SCAN", "self-consistent": false}}, "method": {"name": "magnetocrystalline anisotropy, for the crystal as relaxed in r²SCAN", "program": "dft"}, "notes": ["The remaining notes are on the crystal's structure and ground state.", "The magnetic orders were compared without spin–orbit coupling, which is strong on Os, and can change which is lowest.", "r²SCAN can choose the wrong magnetic order, or give one to a crystal that really has none."], "caution": "The crystal's structure or ground state is in some doubt; see the notes after the results.", "structure": {"cell": {"a": 5.666, "b": 6.532, "c": 9.118, "beta": 122}, "sites": [["Ac", "4e", 0.2865, 0.0909, 0.7469], ["Os", "2a", 0, 0, 0], ["O", "4e", 0.1165, 0.0449, 0.234], ["O", "4e", 0.1886, 0.7416, 0.0603], ["O", "4e", 0.3385, 0.1452, 0.0457]], "relaxed_in": "r²SCAN", "starting_structure": "a calculated one from the Alexandria database"}, "ground_state": {"method": "r²SCAN", "program": "dft", "energy_above_hull_meV_per_atom": 6, "magnetic_order": "antiferromagnetic"}, "notes_on_the_results": {"notes": ["The anisotropy is not settled, since second variation couldn't be solved, and self-consistent runs alone aren't made for an order of so low a symmetry. The finest k-mesh has 48 points, with a smearing of 0.05 eV.", "The remaining notes are on the crystal's structure and ground state.", "Without a U, the gap in r²SCAN of a compound with moments on an open d shell can be several times too narrow."]}, "run_times": {"this_calculation": ["r²SCAN single point with force-theorem magnetic anisotropy, stopped by an error (18 atoms, 48 k-points, spin-polarised): 94 s on 16 vCPUs (Intel Xeon).", "r²SCAN single point (18 atoms, 48 k-points, spin-polarised): 28 s on 16 vCPUs (Intel Xeon).", "pymatgen, Ewald sums of magnetic dipoles: 1 s on 4 vCPUs (AMD EPYC).", "Together these used 33 vCPU-minutes."]}}